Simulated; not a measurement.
{"formula": "LaMnAlGe2", "space_group": "I-4m2", "property": "Bader charges", "method": {"name": "r²SCAN, with Bader's analysis of the density", "program": "our DFT code", "known_error": "In our tests on over 100 crystals, our DFT code's and VASP's mean charges of an element differed by 0.01 e in the median, and by about 0.3 e at most, in perchlorates, where our DFT code's match a calculation with all the electrons."}, "notes": ["A Bader charge is not an oxidation state: in a salt it's usually smaller, and in an alloy it also counts how the atoms share the space.", "Our own script averages the atoms' charges, and gives any maximum of the density on a bond between two like atoms of a non-metal or metalloid to those atoms.", "Electrons between the atoms, as in an electride, count as an atom's unless the density has a maximum there.", "The remaining notes are on the crystal's structure and ground state.", "r²SCAN can give a metal moments that are too large, or that the real one lacks, and can choose the wrong order."], "structure": {"cell": {"a": 4.149, "c": 11.517}, "sites": [["La", "2a", 0, 0, 0], ["Mn", "2c", 0, 0.5, 0.25], ["Al", "2d", 0, 0.5, 0.75], ["Ge", "4e", 0, 0, 0.3835]], "relaxed_in": "r²SCAN", "starting_structure": "a calculated one from the Alexandria database"}, "values": {"mean_charges_e": {"La": 1.42, "Mn": 0.4, "Al": 1.47, "Ge": -1.65}, "mean_basin_volumes_Å3": {"La": 22.5, "Mn": 14.9, "Al": 9.9, "Ge": 26.0}}, "ground_state": {"method": "r²SCAN", "program": "our DFT code", "energy_above_hull_meV_per_atom": 0, "magnetic_order": "antiferromagnetic"}, "run_times": {"this_property": ["Our DFT code, r²SCAN single point with Bader charges (10 atoms, 432 k-points, spin-polarised): 53 s on 4 vCPUs (AMD EPYC)."]}}